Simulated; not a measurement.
{"material": "amorphous SiO₂/largely crystalline HfO₂ with an oxide layer of 50% La and 50% Na, at 10.9×10¹⁴ cations/cm²", "family": "thinner and thicker dipole layers between amorphous silica and largely crystalline hafnia", "design": {"dopant": "Na", "codopant": "La", "share": 50, "cations": 12}, "added_cations_1e14_per_cm2": {"La": 5.44, "Na": 5.44}, "method": "Learned potentials made this structure. NEP89 quenched the two films, and PET-MAD relaxed them, and then, with every mass set to 25 u, melted the middle of the stack at 5000 K, held it at 3200 K for 4.5 ps, cooled it to 1400 K in 9 ps and then to 100 K, and relaxed it. r²SCAN at 500 eV (PAW, Γ point, dipole correction) then relaxed it for up to 12 steps, towards 0.12 eV/Å. Atoms tagged 0 stayed where the potentials put them, and those tagged 2 moved as one body. The undoped stacks' and crystalline oxides' values were calculated beforehand in the DFT code, with the same PAW files. A threshold shift is the vacuum step of a blank, which is the same stack with a layer of HfO₂, less this stack's. The blank's layer has as many cations as this one. What HSE06 adds to the blank is taken from a blank with eight. No cell was tested for whether bonds still join the silica to the hafnia.", "check_against_measurements": "At this dose the method failed its check. With La, Al and Y, mean shifts from the blank were 0.37 V off, where predicting no shift gives 0.29, though the three came out in the measured order. From the stack with no layer, which wasn't the check's zero, they were 0.20 V off. The measured values were interpolated or scaled from other doses, and the other elements and quantities are unchecked at this one. Measured with La alone, in other stacks: −55 mV for each 10¹⁴/cm² (Suarez-Segovia et al., IEEE Electron Device Letters), and −0.35 V from a cap of unknown dose (Sato et al., VLSI Symposium 2008). No measured shift was compared for Na.", "limits": "There is no silicon channel, gate metal or fixed charge, and the layer was put at the interface by hand. The potentials have no explicit long-range electrostatics. PET-MAD's energies favour large dipoles more than r²SCAN's do, so it probably exaggerates differences between layers. The slab's free faces can set its gap. The melt's height is fixed by an assumed volume for each oxide, which the added thickness mostly repeats.", "note": "This is one small glass. Its step scatters from glass to glass by 0.6 to 1.2 V, depending on the layer, so only the mean of many is a prediction. A state's shares are as the DFT code divides it among the atoms, and another division would give other shares.", "zero_of_the_shifts": "The blank only adds HfO₂ to HfO₂, which should shift nothing, yet its vacuum step lies 0.41 ± 0.05 V from that of the stack with no layer, for an unknown cause. So the zero of these shifts is unsure by about that much, and those from the blank were mostly more negative than the measured ones.", "threshold_shift_of_all_cells_V": {"mean": -1.613, "standard_error": 0.081, "cells": 126, "mean_from_the_stack_with_no_layer": -1.198}, "r2SCAN": {"vacuum_step_hafnia_less_silica_eV": -0.767, "slab_gap_eV": 4.279, "highest_filled_state_shares": {"O": 0.95, "Si": 0.0, "Hf": 0.03, "Na": 0.0, "La": 0.01}, "lowest_empty_state_shares": {"O": 0.56, "Si": 0.11, "Hf": 0.02, "Na": 0.17, "La": 0.14}, "threshold_shift_V": -1.072, "largest_force_left_eV_per_angstrom": 0.23, "dopants": {"La": {"effective_coordination_number": 5.46, "oxygen_bond_angstrom": 2.44, "share_of_its_oxygens_on_Si": 0.48, "share_of_its_oxygens_on_Hf": 0.52}, "Na": {"effective_coordination_number": 4.1, "oxygen_bond_angstrom": 2.348, "share_of_its_oxygens_on_Si": 0.78, "share_of_its_oxygens_on_Hf": 0.22}}, "Si_O_Si_bridges": 42, "oxygens_on_one_Si": 13, "O_O_bonds": 0}, "structure_from_the_learned_potentials": {"cell_angstrom": [10.5, 10.5, 30.0], "elements": "O O O O O Si Si O O O O O O O Si O O Si O O O Si Si Si Si O O Si O O O Si O Si O O O O O O O Si O O O Si O Si O O Si Si O O Si O Si O O Si Si O O O Si O Si O O Si O Si O O O O Hf Hf O Hf Hf O O O O O O O O Hf O O Hf Hf O Hf O Hf Hf O O O Hf O Hf Hf O Hf O Hf O O O O Hf O Hf Hf O Hf O Hf O Hf O O O O O O O O O O O O O O O Hf Hf Hf O O O O Na O O O O La O La La Na La O Na O Na La O La O Na Na O", "tags": "000100001100000111100001011101001111100100100110101111101101001110011110211212212211111222212122211111211222112122121222111211122212112221212112111111111111111111111111", "positions_angstrom": [[8.595, 2.858, 5.222], [7.49, 2.323, 7.532], [4.572, 2.184, 7.817], [3.402, 6.641, 11.973], [8.938, 7.068, 8.474], [7.246, 3.088, 6.123], [4.482, 1.883, 6.228], [7.182, 4.684, 6.406], [0.219, 0.22, 12.129], [5.256, 0.052, 9.12], [0.291, 10.341, 7.887], [3.583, 8.041, 5.77], [9.866, 8.601, 6.181], [5.073, 6.066, 6.334], [10.054, 2.414, 5.824], [10.262, 3.588, 11.385], [1.36, 8.3, 11.584], [4.718, 1.631, 9.301], [3.248, 0.978, 9.83], [5.875, 2.416, 5.544], [7.478, 7.368, 6.372], [3.532, 6.531, 6.374], [8.811, 2.454, 8.454], [2.932, 8.17, 11.824], [6.568, 6.095, 6.909], [8.927, 3.831, 9.254], [1.73, 10.475, 14.63], [1.952, 3.747, 14.073], [2.935, 6.519, 7.895], [3.32, 4.894, 10.034], [10.207, 0.818, 5.486], [3.209, 9.513, 6.358], [2.273, 4.291, 12.534], [1.301, 7.927, 16.672], [1.889, 4.997, 15.131], [1.764, 6.616, 17.607], [8.941, 1.142, 9.435], [2.65, 5.409, 5.561], [6.499, 6.269, 8.53], [5.554, 2.619, 10.235], [4.184, 0.282, 5.982], [2.167, 3.931, 6.102], [0.858, 5.352, 9.534], [8.343, 9.506, 7.999], [10.048, 2.59, 7.434], [7.733, 6.421, 9.752], [4.804, 4.33, 12.084], [9.527, 10.202, 8.896], [9.084, 5.904, 10.666], [0.786, 3.398, 5.398], [3.404, 5.049, 11.658], [2.99, 9.49, 14.713], [9.919, 9.297, 10.128], [3.675, 8.86, 10.53], [0.017, 9.206, 11.644], [2.064, 4.099, 7.736], [3.723, 9.935, 9.345], [3.374, 9.015, 13.128], [1.741, 9.798, 5.762], [10.016, 4.666, 10.213], [8.673, 8.107, 7.205], [3.147, 9.31, 7.96], [8.337, 5.562, 15.366], [7.154, 7.901, 13.548], [7.828, 8.536, 12.219], [3.262, 2.797, 5.697], [2.335, 5.307, 8.807], [7.37, 7.728, 10.794], [7.497, 10.109, 12.025], [6.151, 3.842, 11.232], [2.54, 8.147, 15.593], [0.245, 10.005, 6.297], [3.988, 2.753, 24.711], [4.661, 2.747, 20.967], [7.835, 6.237, 20.794], [1.546, 2.752, 24.772], [8.812, 1.09, 20.575], [2.695, 4.502, 24.346], [9.195, 8.001, 22.757], [1.001, 9.934, 19.415], [0.107, 6.251, 23.247], [9.236, 9.757, 24.708], [5.216, 6.231, 21.081], [4.847, 4.954, 18.798], [8.716, 0.161, 15.521], [5.186, 9.739, 21.116], [2.726, 9.446, 20.275], [9.235, 2.756, 24.71], [6.794, 2.754, 24.764], [2.694, 1.001, 24.345], [6.475, 1.004, 22.946], [10.282, 4.613, 18.959], [7.941, 4.503, 24.339], [3.98, 4.613, 20.546], [1.546, 9.75, 24.77], [0.109, 2.753, 23.241], [9.198, 1.01, 22.754], [0.89, 2.77, 19.178], [4.0, 0.876, 20.477], [7.806, 7.972, 18.986], [0.523, 2.91, 14.15], [10.381, 9.866, 21.089], [2.694, 8.0, 24.347], [4.944, 0.511, 18.82], [1.082, 6.136, 19.516], [5.357, 6.254, 23.237], [6.471, 4.504, 22.948], [7.942, 8.003, 24.339], [7.629, 0.873, 18.909], [7.221, 4.574, 16.737], [3.947, 1.004, 22.76], [1.267, 9.41, 17.431], [6.795, 6.254, 24.763], [3.988, 9.756, 24.717], [9.012, 7.977, 20.646], [3.946, 8.008, 22.76], [3.994, 7.988, 20.711], [7.944, 1.004, 24.337], [1.223, 1.003, 22.956], [0.11, 9.751, 23.241], [10.347, 6.165, 21.131], [8.815, 4.455, 20.572], [2.207, 1.315, 19.665], [5.357, 2.753, 23.238], [0.152, 7.982, 19.363], [2.331, 4.216, 19.429], [10.386, 2.793, 20.994], [1.221, 4.504, 22.96], [1.548, 6.251, 24.778], [3.99, 6.254, 24.714], [7.882, 9.73, 20.841], [6.796, 9.754, 24.765], [5.124, 8.011, 19.083], [2.695, 6.433, 20.626], [9.192, 4.509, 22.755], [3.944, 4.508, 22.757], [9.236, 6.253, 24.719], [7.826, 2.786, 20.861], [1.223, 7.998, 22.958], [6.542, 9.678, 19.232], [5.356, 9.754, 23.242], [6.456, 6.342, 19.168], [3.2, 2.888, 14.623], [6.473, 8.005, 22.948], [9.446, 8.328, 12.475], [6.645, 9.51, 17.17], [8.129, 5.689, 12.883], [4.365, 10.101, 15.225], [10.249, 1.024, 18.896], [5.67, 3.449, 16.215], [8.658, 3.087, 16.537], [0.227, 1.021, 15.989], [7.107, 3.132, 12.331], [7.018, 1.211, 16.718], [3.451, 4.111, 16.852], [4.357, 9.079, 17.195], [7.971, 8.05, 15.895], [1.309, 2.944, 17.185], [2.161, 1.174, 12.742], [6.782, 5.153, 10.609], [5.296, 3.093, 13.969], [10.368, 4.864, 16.241], [7.64, 4.689, 18.736], [9.177, 1.912, 12.414], [6.494, 6.446, 17.096], [5.635, 9.627, 13.47], [6.997, 9.68, 9.853], [10.348, 7.488, 16.122]]}, "structure_after_r2SCAN": {"cell_angstrom": [10.5, 10.5, 30.0], "elements": "O O O O O Si Si O O O O O O O Si O O Si O O O Si Si Si Si O O Si O O O Si O Si O O O O O O O Si O O O Si O Si O O Si Si O O Si O Si O O Si Si O O O Si O Si O O Si O Si O O O O Hf Hf O Hf Hf O O O O O O O O Hf O O Hf Hf O Hf O Hf Hf O O O Hf O Hf Hf O Hf O Hf O O O O Hf O Hf Hf O Hf O Hf O Hf O O O O O O O O O O O O O O O Hf Hf Hf O O O O Na O O O O La O La La Na La O Na O Na La O La O Na Na O", "tags": "000100001100000111100001011101001111100100100110101111101101001110011110211212212211111222212122211111211222112122121222111211122212112221212112111111111111111111111111", "positions_angstrom": [[8.595, 2.858, 5.222], [7.49, 2.323, 7.532], [4.572, 2.184, 7.817], [3.529, 6.755, 12.005], [8.938, 7.068, 8.474], [7.246, 3.088, 6.123], [4.482, 1.883, 6.228], [7.182, 4.684, 6.406], [0.254, 0.212, 12.001], [5.249, 0.082, 9.091], [0.291, 10.341, 7.887], [3.583, 8.041, 5.77], [9.866, 8.601, 6.181], [5.073, 6.066, 6.334], [10.054, 2.414, 5.824], [10.279, 3.468, 11.373], [1.426, 8.298, 11.584], [4.703, 1.641, 9.299], [3.234, 0.985, 9.835], [5.875, 2.416, 5.544], [7.478, 7.368, 6.372], [3.532, 6.531, 6.374], [8.811, 2.454, 8.454], [3.015, 8.267, 11.787], [6.568, 6.095, 6.909], [8.94, 3.834, 9.236], [1.968, 11.036, 14.279], [2.1, 4.103, 13.977], [2.935, 6.519, 7.895], [3.413, 5.006, 9.982], [10.207, 0.818, 5.486], [3.209, 9.513, 6.358], [2.332, 4.394, 12.365], [1.562, 8.37, 16.361], [2.12, 5.471, 14.87], [2.134, 7.114, 17.3], [8.945, 1.136, 9.417], [2.65, 5.409, 5.561], [6.499, 6.269, 8.53], [5.501, 2.635, 10.245], [4.184, 0.282, 5.982], [2.167, 3.931, 6.102], [0.893, 5.294, 9.57], [8.343, 9.506, 7.999], [10.048, 2.59, 7.434], [7.792, 6.362, 9.72], [4.871, 4.436, 12.056], [9.527, 10.202, 8.896], [9.15, 5.868, 10.646], [0.786, 3.398, 5.398], [3.511, 5.187, 11.593], [3.194, 10.024, 14.411], [9.962, 9.23, 10.064], [3.731, 8.814, 10.421], [0.075, 9.192, 11.58], [2.064, 4.099, 7.736], [3.726, 9.954, 9.32], [3.512, 9.309, 12.906], [1.741, 9.798, 5.762], [10.053, 4.581, 10.251], [8.673, 8.107, 7.205], [3.147, 9.31, 7.96], [8.547, 5.857, 15.082], [7.12, 8.058, 13.426], [7.874, 8.536, 12.084], [3.262, 2.797, 5.697], [2.335, 5.307, 8.807], [7.408, 7.651, 10.747], [7.572, 10.102, 11.755], [6.162, 3.845, 11.213], [2.79, 8.67, 15.304], [0.245, 10.005, 6.297], [4.33, 3.182, 24.321], [5.019, 3.168, 20.603], [8.18, 6.68, 20.461], [1.888, 3.181, 24.382], [9.152, 1.506, 20.159], [3.037, 4.93, 23.956], [9.538, 8.43, 22.367], [1.354, 10.381, 19.052], [0.449, 6.68, 22.857], [9.578, 10.186, 24.317], [5.575, 6.668, 20.692], [5.265, 5.308, 18.455], [8.888, 1.013, 14.684], [5.546, 10.156, 20.72], [3.088, 9.881, 19.875], [9.578, 3.185, 24.32], [7.136, 3.183, 24.374], [3.036, 1.43, 23.955], [6.817, 1.433, 22.556], [10.649, 5.049, 18.619], [8.283, 4.932, 23.948], [4.347, 5.032, 20.178], [1.888, 10.179, 24.38], [0.451, 3.182, 22.851], [9.54, 1.439, 22.364], [1.258, 3.197, 18.873], [4.38, 1.299, 20.083], [8.159, 8.364, 18.581], [0.646, 3.396, 14.193], [10.719, 10.305, 20.702], [3.037, 8.429, 23.957], [5.366, 0.995, 18.445], [1.448, 6.572, 19.172], [5.699, 6.683, 22.847], [6.813, 4.933, 22.557], [8.284, 8.432, 23.949], [8.036, 1.222, 18.446], [7.414, 4.918, 16.459], [4.29, 1.433, 22.37], [1.432, 9.868, 17.069], [7.137, 6.683, 24.373], [4.33, 10.185, 24.327], [9.358, 8.408, 20.26], [4.288, 8.436, 22.37], [4.337, 8.431, 20.317], [8.286, 1.433, 23.947], [1.565, 1.432, 22.566], [0.452, 10.18, 22.85], [10.695, 6.594, 20.761], [9.171, 4.895, 20.196], [2.58, 1.746, 19.306], [5.699, 3.182, 22.848], [0.516, 8.412, 19.031], [2.708, 4.644, 19.068], [10.722, 3.234, 20.646], [1.563, 4.933, 22.57], [1.89, 6.68, 24.388], [4.333, 6.683, 24.324], [8.214, 10.148, 20.437], [7.138, 10.183, 24.375], [5.464, 8.432, 18.686], [3.065, 6.856, 20.262], [9.535, 4.938, 22.365], [4.286, 4.936, 22.367], [9.578, 6.682, 24.328], [8.178, 3.21, 20.406], [1.565, 8.427, 22.568], [6.893, 10.09, 18.813], [5.699, 10.183, 22.851], [6.799, 6.775, 18.855], [3.332, 3.275, 14.59], [6.815, 8.434, 22.558], [9.476, 8.348, 12.439], [7.012, 9.875, 16.722], [8.218, 5.588, 12.784], [4.616, 10.605, 14.862], [10.615, 1.475, 18.545], [5.902, 3.742, 15.926], [8.822, 3.454, 16.352], [0.442, 1.503, 15.718], [7.044, 3.088, 12.326], [7.197, 1.605, 16.298], [3.721, 4.567, 16.552], [4.938, 8.883, 16.476], [8.228, 8.24, 15.559], [1.564, 3.365, 16.896], [1.932, 1.698, 12.082], [6.875, 5.077, 10.538], [5.286, 2.907, 13.841], [10.588, 5.213, 16.005], [8.031, 5.201, 18.378], [8.981, 1.694, 12.434], [6.686, 6.838, 16.731], [5.739, 9.87, 13.124], [6.873, 9.431, 9.662], [10.63, 7.855, 15.818]]}, "run_times": ["melt and quench of 2 cells with the learned potential PET-MAD, 64 runs (168 atoms): 3,001 to 10,819 s each on 4 vCPUs (AMD EPYC, Intel Xeon).", "r²SCAN relaxation, 126 runs (168 atoms): 140 to 1,086 s each on 16 vCPUs (AMD EPYC, Intel Xeon).", "HSE06 single point, 4 runs (168 atoms): 629 to 934 s each on 16 vCPUs (AMD EPYC, Intel Xeon)."]}